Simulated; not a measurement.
{"formula": "Sr2PbO4", "space_group": "Pbam", "property": "surface energy and band edges", "of": {"face": "(1 0 1)", "termination": "O, with O at 0.44 Å beneath it as cut"}, "method": {"name": "r²SCAN on a slab, with HSE06 for the band edges that are marked so", "program": "dft", "known_error": "In our tests on ten faces, ionisation energies were on average 0.4 eV off in HSE06 and 0.8 in r²SCAN, and up to 1.1 and 1.7 too low (MgO), and seven faces' affinities 0.3 and 0.4 eV off on average, and up to 0.9 and 1.2; the surface energy is untested."}, "notes": ["The band edges are the crystal's own, and leave out the face's states in the gap.", "The cut isn't flat, but goes round some atoms.", "The cut breaks 13.9 Sr–O (2.52 to 2.87 Å) and 5.6 Pb–O (2.30 Å) bonds per nm², for the two new faces together.", "The slab is bare and stoichiometric. A learned potential (PET-OMat) chose its cut and starting positions, from which r²SCAN relaxed it, with its middle held. A reconstruction may have been missed.", "The remaining notes are on the crystal's structure and ground state.", "The gap in r²SCAN is typically 20 to 30% too narrow, by our tests."], "caution": "The crystal's structure or ground state is in some doubt; see the notes after the results.", "structure": {"cell": {"a": 6.168, "b": 10.132, "c": 3.512}, "sites": [["Sr", "4g", 0.0742, 0.3191, 0], ["Pb", "2b", 0, 0, 0.5], ["O", "4g", 0.2247, 0.0508, 0], ["O", "4h", 0.1329, 0.8072, 0.5]], "relaxed_in": "r²SCAN", "starting_structure": "a measured one from the Crystallography Open Database", "slab": {"atoms": 84, "thickness_A": 18.3, "surface_cell": {"a": 7.1, "b": 10.13, "gamma": 90.0}}}, "values": {"surface_energy_J_per_m2": 0.84, "ionisation_energy_eV": 4.81, "electron_affinity_eV": 2.94, "ionisation_energy_hse06_eV": 5.33, "electron_affinity_hse06_eV": 2.7, "gap_at_face_eV": 1.7, "filled_surface_states_above_valence_top_eV": 0.17, "tensile_surface_stress_averaged_over_directions_N_per_m": 0.1, "outer_atoms_move_out_from_slab_middle_A": {"O": -0.61}}, "ground_state": {"method": "r²SCAN", "program": "dft", "energy_above_hull_meV_per_atom": 0, "magnetic_order": "none"}, "notes_on_the_results": {"notes": ["The values leave out spin–orbit coupling, which takes the crystal's gap from 1.87 to 1.88 eV, and can move both band edges.", "The remaining notes are on the crystal's structure and ground state.", "Learned potentials relaxed some other structures of this formula and put them higher, and DFT didn't calculate them, so one may still be lower."]}, "run_times": {"this_property": ["The learned potential PET-OMat, first guess at the structure, which DFT may not use (14 atoms): 9 s on 4 vCPUs (AMD EPYC).", "The learned potential PET-OMat, screening and relaxations of candidate slabs, 3 runs (at most 128 atoms): from 52 s (1 face) to 5.0 min (13 faces) on 16 vCPUs, summing to 7.1 min.", "r²SCAN relaxation in a fixed cell (56 atoms, 6 k-points, cell with vacuum, 5 steps): 2.1 min on 4 vCPUs (Intel Xeon 6975P-C).", "r²SCAN single point, 3 runs: from 5 s (14 atoms, 54 k-points) to 1.8 min (56 atoms, 6 k-points, cell with vacuum) on 4 vCPUs, summing to 2.1 min.", "r²SCAN relaxation in a fixed cell, 7 runs (cell with vacuum): from 20 s (28 atoms, 15 k-points, 5 steps) to 97 s (84 atoms, 6 k-points, 5 steps) on 16 vCPUs (Intel Xeon), summing to 6.6 min.", "r²SCAN single point, 9 runs (cell with vacuum): from 19 s (56 atoms, 4 k-points) to 54 s (42 atoms, 40 k-points) on 16 vCPUs (Intel Xeon), summing to 5.3 min.", "r²SCAN single point, 5 runs: from 22 s (14 atoms, 72 k-points) to 96 s (28 atoms, 15 k-points, cell with vacuum) on 4 vCPUs (Intel Xeon), summing to 4.5 min.", "r²SCAN single point with band energies, 4 runs (cell with vacuum): from 90 s (42 atoms, 24 k-points, bands at 28 k-points) to 2.4 min (84 atoms, 6 k-points, bands at 14 k-points) on 16 vCPUs (Intel Xeon), summing to 7.3 min.", "r²SCAN single point with band energies, 2 runs (14 atoms, bands at 1 k-point): 9 s (30 k-points) and 13 s (48 k-points) on 4 vCPUs (Intel Xeon).", "HSE06 single point (14 atoms, 48 k-points): 15 s on 16 vCPUs (Intel Xeon).", "HSE06 single point, 4 runs (cell with vacuum): from 24 s (28 atoms, 8 k-points) to 1.9 min (56 atoms, 4 k-points) on 16 vCPUs, summing to 4.2 min.", "Together these used 8.8 vCPU-hours.", "These runs were for 4 cuts of its faces together."]}}